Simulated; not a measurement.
{"material": "amorphous SiO₂/largely crystalline HfO₂ with an oxide layer of 75% Pr and 25% Sr", "family": "dipole layers between amorphous silica and largely crystalline hafnia", "design": {"dopant": "Sr", "codopant": "Pr", "share": 75}, "added_cations_1e14_per_cm2": {"Pr": 5.44, "Sr": 1.81}, "method": "Learned potentials made this structure. NEP89 quenched the two films, and PET-MAD relaxed them, and then, with every mass set to 25 u, melted the middle of the stack at 5000 K, held it at 3200 K for 4.5 ps, cooled it to 1400 K in 9 ps and then to 100 K, and relaxed it. r²SCAN in our DFT code at 500 eV (PAW, Γ point, dipole correction) then relaxed it for up to 12 steps, towards 0.12 eV/Å. Atoms tagged 0 stayed where the potentials put them, and those tagged 2 moved as one body. The undoped stacks' and crystalline oxides' values were calculated beforehand in our DFT code, with the same PAW files. A threshold shift is the vacuum step of a blank, which is the same stack with a layer of HfO₂, less this stack's. The learned potential is poor for open 4f shells, so it melted La in place of Pr, and only the DFT relaxation tells the two apart. There Pr is trivalent, with its 4f electrons held in the core, so their levels are left out of the gap.", "check_against_measurements": "This method missed its check: for six elements, differences between mean shifts were 0.32 V off, where 0.25 was allowed and predicting no change gives 0.44. That supports a large change's direction, and not its size. The other quantities are unchecked. No measured shift was compared for Pr. Measured with Sr alone, in other stacks: the most negative of five caps of unknown dose (Kirsch et al., Applied Physics Letters, 2008), whose shifts were 0.25 to 0.6 V in size (Sivasubramani et al., VLSI Symposium 2007).", "limits": "There is no silicon channel, gate metal or fixed charge, and the layer was put at the interface by hand. The potentials have no explicit long-range electrostatics. PET-MAD's energies favour large dipoles more than r²SCAN's do, so it probably exaggerates differences between layers. The slab's free faces can set its gap. The melt's height is fixed by an assumed volume for each oxide, which the added thickness mostly repeats.", "note": "This is one small glass. Its step scatters from glass to glass by 0.6 to 1.2 V, depending on the layer, so only the mean of many is a prediction. A state's shares are as our DFT code divides it among the atoms, and another division would give other shares.", "caution": "Some of these results are doubtful; see the notes after them.", "zero_of_the_shifts": "The blank only adds HfO₂ to HfO₂, which should shift nothing, yet its vacuum step lies 0.26 ± 0.05 V from that of the stack with no layer, for an unknown cause. So the zero of these shifts is unsure by about that much, and those from the blank were mostly more negative than the measured ones.", "threshold_shift_of_all_cells_V": {"mean": -0.801, "standard_error": 0.067, "cells": 128, "mean_from_the_stack_with_no_layer": -0.536}, "r2SCAN": {"vacuum_step_hafnia_less_silica_eV": -0.617, "slab_gap_eV": 4.037, "highest_filled_state_shares": {"O": 0.93, "Si": 0.0, "Hf": 0.03, "Sr": 0.0, "Pr": 0.04}, "lowest_empty_state_shares": {"O": 0.6, "Si": 0.05, "Hf": 0.12, "Sr": 0.06, "Pr": 0.16}, "threshold_shift_V": -0.673, "largest_force_left_eV_per_angstrom": 0.373, "dopants": {"Pr": {"effective_coordination_number": 4.74, "oxygen_bond_angstrom": 2.361, "share_of_its_oxygens_on_Si": 0.36, "share_of_its_oxygens_on_Hf": 0.55}, "Sr": {"effective_coordination_number": 5.59, "oxygen_bond_angstrom": 2.65, "share_of_its_oxygens_on_Si": 0.46, "share_of_its_oxygens_on_Hf": 0.46}}, "Si_O_Si_bridges": 44, "oxygens_on_one_Si": 8, "O_O_bonds": 0}, "structure_from_the_learned_potentials": {"cell_angstrom": [10.5, 10.5, 30.0], "elements": "O Si O Si O O O Si Si Si Si O O O O O O O Si O O O O O O O O Si Si O O O Si Si Si Si O O O O O Si O Si Si O O Si O O O Si Si Si O O Si O O O O O O O O O O Si Si O O Si O O O Hf Hf O O O O Hf Hf O O Hf O O O Hf Hf O Hf O O O O O O Hf Hf Hf O Hf Hf O O O O O O O O O Hf Hf Hf O O O O Hf Hf O O O Hf O O Hf O Hf Hf O Hf O O O O Hf O O O O O Sr O O O Pr Pr O O O O Pr Pr O Pr Sr Pr O O", "tags": "0001110010001000011100110010001011000011000011100001111111001111101111101221112211222212211111211122221112111111111222212222221111212121221222221111111111111111111", "positions_angstrom": [[5.39, 8.342, 6.104], [2.246, 3.444, 6.188], [2.34, 6.485, 8.172], [2.6, 9.494, 11.507], [7.889, 3.639, 11.33], [6.142, 9.718, 13.006], [1.194, 2.421, 5.47], [0.856, 8.887, 6.686], [7.735, 4.887, 10.258], [4.861, 2.137, 6.802], [2.404, 6.354, 6.542], [0.125, 1.775, 7.795], [9.755, 9.017, 10.478], [1.341, 10.381, 6.248], [5.27, 7.155, 8.419], [6.27, 3.005, 6.814], [5.158, 4.375, 8.662], [0.571, 4.682, 12.003], [2.582, 1.89, 11.155], [7.359, 7.316, 12.488], [3.773, 2.955, 5.895], [7.704, 4.504, 8.698], [8.956, 9.946, 12.803], [4.873, 6.175, 12.538], [3.962, 6.274, 6.174], [1.108, 8.76, 8.284], [2.434, 8.296, 10.384], [6.443, 4.4, 7.667], [5.823, 9.786, 6.717], [7.312, 9.922, 6.128], [7.484, 10.285, 10.687], [1.628, 7.661, 5.948], [6.069, 6.915, 11.677], [6.605, 2.786, 11.893], [0.986, 2.712, 8.775], [5.941, 8.342, 9.275], [6.418, 5.698, 6.675], [5.719, 9.681, 8.346], [3.28, 0.398, 11.032], [1.095, 9.901, 12.067], [4.353, 1.982, 8.353], [0.433, 1.247, 6.292], [5.031, 0.62, 6.244], [8.786, 10.09, 6.681], [10.18, 9.036, 12.072], [5.416, 8.144, 10.783], [3.499, 8.852, 12.723], [1.553, 7.498, 9.185], [9.752, 8.802, 6.418], [9.444, 0.815, 5.829], [1.853, 4.984, 5.852], [5.214, 4.996, 13.705], [0.072, 5.104, 10.545], [4.707, 9.426, 13.815], [2.064, 2.193, 12.622], [3.449, 3.154, 10.538], [7.42, 10.378, 12.314], [5.857, 2.442, 10.496], [0.121, 3.906, 9.422], [8.699, 10.322, 8.296], [7.57, 8.141, 9.254], [6.427, 5.715, 10.619], [5.665, 3.616, 12.898], [0.784, 6.463, 10.09], [1.358, 1.802, 10.06], [2.088, 3.343, 7.786], [9.06, 5.689, 10.631], [8.439, 9.456, 9.649], [4.7, 3.043, 9.517], [1.628, 10.436, 16.512], [7.329, 1.507, 12.606], [5.295, 6.881, 6.817], [7.685, 7.271, 17.284], [7.779, 0.576, 24.526], [7.451, 9.326, 22.713], [4.598, 5.833, 20.307], [7.447, 0.549, 18.982], [0.803, 9.295, 18.811], [10.22, 0.581, 24.475], [4.922, 9.333, 22.516], [8.647, 9.248, 18.855], [9.369, 5.835, 17.224], [1.089, 4.076, 23.001], [2.528, 4.075, 24.528], [4.969, 7.581, 24.475], [8.925, 5.826, 24.101], [9.056, 3.756, 14.086], [7.779, 4.076, 24.53], [2.202, 2.326, 22.714], [10.177, 2.161, 20.38], [7.408, 7.644, 19.288], [7.785, 4.469, 17.036], [7.125, 4.06, 18.926], [6.051, 0.58, 20.868], [2.529, 0.575, 24.528], [8.872, 7.65, 20.744], [8.606, 2.771, 19.241], [0.83, 0.512, 20.943], [7.451, 2.328, 22.714], [3.674, 5.826, 24.102], [3.674, 9.325, 24.101], [6.339, 4.078, 23.003], [6.146, 9.351, 18.909], [10.098, 6.014, 20.454], [10.02, 9.399, 20.398], [2.201, 9.326, 22.713], [6.158, 4.126, 20.827], [6.053, 7.551, 20.843], [0.44, 6.407, 18.599], [0.504, 4.124, 20.682], [6.035, 2.29, 18.793], [0.766, 1.917, 18.742], [3.006, 2.116, 17.398], [0.922, 7.585, 20.87], [4.8, 2.308, 20.407], [1.088, 0.576, 23.002], [8.925, 2.327, 24.103], [10.22, 4.082, 24.472], [10.174, 2.334, 22.517], [9.79, 6.888, 15.636], [7.78, 7.576, 24.527], [1.089, 7.577, 23.0], [8.924, 9.326, 24.102], [2.529, 7.575, 24.526], [10.173, 9.336, 22.516], [10.172, 5.835, 22.516], [4.686, 9.425, 20.301], [3.64, 3.973, 20.168], [8.173, 0.726, 17.162], [2.16, 7.692, 19.173], [2.201, 5.825, 22.713], [2.19, 0.458, 18.312], [6.338, 7.576, 23.002], [3.598, 0.756, 20.027], [6.338, 0.576, 23.001], [5.921, 5.879, 18.78], [7.452, 5.826, 22.715], [10.22, 7.582, 24.472], [3.398, 9.182, 18.62], [3.674, 2.326, 24.103], [4.924, 2.332, 22.519], [4.969, 4.08, 24.474], [4.97, 0.578, 24.474], [4.922, 5.835, 22.518], [0.098, 4.266, 16.921], [2.357, 6.359, 12.92], [0.011, 7.644, 12.761], [8.826, 0.586, 20.495], [3.558, 7.62, 20.643], [8.878, 6.012, 13.652], [1.998, 4.008, 18.299], [0.131, 1.565, 14.713], [3.248, 6.1, 18.564], [4.918, 8.258, 14.898], [3.847, 4.937, 14.535], [10.134, 2.382, 12.726], [5.615, 6.697, 16.374], [8.504, 5.62, 19.304], [2.493, 1.554, 15.084], [9.834, 9.364, 16.643], [9.156, 2.598, 16.188], [4.175, 0.32, 14.349], [6.473, 5.517, 14.572]]}, "structure_after_r2SCAN": {"cell_angstrom": [10.5, 10.5, 30.0], "elements": "O Si O Si O O O Si Si Si Si O O O O O O O Si O O O O O O O O Si Si O O O Si Si Si Si O O O O O Si O Si Si O O Si O O O Si Si Si O O Si O O O O O O O O O O Si Si O O Si O O O Hf Hf O O O O Hf Hf O O Hf O O O Hf Hf O Hf O O O O O O Hf Hf Hf O Hf Hf O O O O O O O O O Hf Hf Hf O O O O Hf Hf O O O Hf O O Hf O Hf Hf O Hf O O O O Hf O O O O O Sr O O O Pr Pr O O O O Pr Pr O Pr Sr Pr O O", "tags": "0001110010001000011100110010001011000011000011100001111111001111101111101221112211222212211111211122221112111111111222212222221111212121221222221111111111111111111", "positions_angstrom": [[5.39, 8.342, 6.104], [2.246, 3.444, 6.188], [2.34, 6.485, 8.172], [2.615, 9.528, 11.487], [7.916, 3.758, 11.329], [6.153, 9.843, 12.98], [1.194, 2.421, 5.47], [0.856, 8.887, 6.686], [7.729, 4.975, 10.232], [4.861, 2.137, 6.802], [2.404, 6.354, 6.542], [0.125, 1.775, 7.795], [9.768, 9.026, 10.429], [1.341, 10.381, 6.248], [5.27, 7.155, 8.419], [6.27, 3.005, 6.814], [5.158, 4.375, 8.662], [0.407, 4.688, 12.016], [2.578, 1.911, 11.148], [7.263, 7.364, 12.505], [3.773, 2.955, 5.895], [7.704, 4.504, 8.698], [8.995, 9.992, 12.752], [4.782, 6.158, 12.481], [3.962, 6.274, 6.174], [1.108, 8.76, 8.284], [2.435, 8.331, 10.363], [6.443, 4.4, 7.667], [5.823, 9.786, 6.717], [7.312, 9.922, 6.128], [7.484, 10.283, 10.66], [1.628, 7.661, 5.948], [5.991, 6.935, 11.682], [6.659, 2.83, 11.834], [0.986, 2.712, 8.775], [5.941, 8.342, 9.275], [6.418, 5.698, 6.675], [5.719, 9.681, 8.346], [3.294, 0.436, 11.025], [1.103, 9.935, 12.03], [4.353, 1.982, 8.353], [0.433, 1.247, 6.292], [5.031, 0.62, 6.244], [8.786, 10.09, 6.681], [10.205, 9.066, 12.015], [5.386, 8.174, 10.771], [3.518, 8.908, 12.699], [1.553, 7.498, 9.185], [9.752, 8.802, 6.418], [9.444, 0.815, 5.829], [1.853, 4.984, 5.852], [5.102, 4.934, 13.623], [0.04, 5.116, 10.524], [4.689, 9.587, 13.772], [2.003, 2.261, 12.582], [3.485, 3.152, 10.545], [7.449, 10.428, 12.278], [5.937, 2.454, 10.432], [0.121, 3.906, 9.422], [8.699, 10.322, 8.296], [7.567, 8.134, 9.239], [6.412, 5.778, 10.596], [5.658, 3.59, 12.815], [0.892, 6.418, 10.138], [1.377, 1.798, 10.038], [2.088, 3.343, 7.786], [9.066, 5.803, 10.498], [8.432, 9.45, 9.633], [4.724, 3.036, 9.516], [1.89, 10.861, 16.438], [7.454, 1.572, 12.514], [5.295, 6.881, 6.817], [7.865, 7.812, 17.148], [7.891, 1.121, 24.35], [7.562, 9.871, 22.536], [4.69, 6.367, 20.144], [7.54, 1.072, 18.837], [0.912, 9.834, 18.653], [10.331, 1.126, 24.299], [5.034, 9.878, 22.34], [8.757, 9.795, 18.706], [9.509, 6.358, 17.068], [1.2, 4.621, 22.825], [2.64, 4.62, 24.351], [5.081, 8.126, 24.298], [9.036, 6.371, 23.925], [9.037, 3.886, 14.093], [7.89, 4.621, 24.354], [2.313, 2.871, 22.537], [10.276, 2.695, 20.195], [7.53, 8.196, 19.136], [7.897, 5.035, 16.872], [7.229, 4.59, 18.775], [6.169, 1.126, 20.7], [2.641, 1.12, 24.351], [8.983, 8.191, 20.581], [8.72, 3.301, 19.031], [0.961, 1.07, 20.737], [7.563, 2.872, 22.538], [3.785, 6.37, 23.926], [3.786, 9.87, 23.925], [6.45, 4.623, 22.826], [6.258, 9.882, 18.763], [10.207, 6.563, 20.281], [10.129, 9.94, 20.228], [2.313, 9.871, 22.537], [6.286, 4.659, 20.656], [6.156, 8.078, 20.666], [0.524, 6.993, 18.425], [0.62, 4.658, 20.464], [6.141, 2.831, 18.62], [0.783, 2.421, 18.5], [3.11, 2.658, 17.287], [1.032, 8.13, 20.701], [4.912, 2.848, 20.241], [1.199, 1.121, 22.826], [9.036, 2.872, 23.927], [10.331, 4.626, 24.295], [10.285, 2.878, 22.341], [9.765, 7.202, 15.354], [7.891, 8.121, 24.35], [1.2, 8.121, 22.823], [9.036, 9.871, 23.926], [2.64, 8.12, 24.349], [10.284, 9.88, 22.339], [10.284, 6.38, 22.34], [4.801, 9.95, 20.15], [3.754, 4.5, 20.04], [8.25, 1.223, 17.025], [2.278, 8.23, 19.017], [2.313, 6.37, 22.536], [2.306, 1.0, 18.222], [6.45, 8.121, 22.825], [3.713, 1.299, 19.898], [6.45, 1.121, 22.824], [6.011, 6.385, 18.596], [7.563, 6.37, 22.539], [10.332, 8.126, 24.296], [3.517, 9.729, 18.518], [3.786, 2.87, 23.927], [5.035, 2.877, 22.342], [5.08, 4.625, 24.298], [5.081, 1.123, 24.297], [5.034, 6.38, 22.341], [0.275, 4.822, 16.772], [2.286, 6.356, 12.873], [0.02, 7.65, 12.642], [8.936, 1.135, 20.34], [3.658, 8.146, 20.502], [8.882, 6.096, 13.534], [2.097, 4.525, 18.214], [0.186, 1.745, 14.824], [3.322, 6.609, 18.444], [4.917, 8.448, 14.873], [3.655, 4.673, 14.279], [10.086, 2.425, 12.799], [5.937, 6.963, 16.237], [8.601, 6.129, 19.185], [2.65, 1.972, 14.994], [10.015, 9.993, 16.429], [9.341, 3.072, 16.24], [4.152, 0.514, 14.2], [6.321, 5.493, 14.511]]}, "notes_on_the_results": {"known_limit": "Where our DFT code holds a lanthanide's 4f shell in the core, it uses pslibrary's PAW files with an added f projector. That projector was set by agreement with VASP, so a repeat in VASP isn't wholly independent. "}, "run_times": ["melt and quench of 2 cells with the learned potential PET-MAD, 64 runs (163 atoms): 2,326 to 5,967 s each on 4 vCPUs (AMD EPYC, Intel Xeon).", "r²SCAN relaxation in our DFT code, 128 runs (163 atoms): 181 to 1,067 s each on 16 vCPUs (AMD EPYC, Intel Xeon).", "HSE06 single point in our DFT code, 4 runs (163 atoms): 485 to 1,467 s each on 16 vCPUs (AMD EPYC, Intel Xeon)."]}